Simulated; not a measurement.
{"reaction": "Zr(OMe)4(SMe2) → Zr(OMe)4 + Me2S", "what": "Loss of SMe2 from (dimethyl sulfide)tetramethoxozirconium as a neutral molecule, in the gas", "ligands": {"OMe": "methoxo", "SMe2": "dimethyl sulfide"}, "about": "Each species is calculated as one uncharged molecule in vacuum, in its lowest form found, whatever its form in a real solid, liquid or vapour. Molecules are chosen to fill series, and some have never been made.", "series": ["Loss of SMe2 from M(OMe)4(SMe2) as a neutral molecule, in the gas", "Loss of L from Zr(OMe)4L as a neutral molecule, in the gas", "Loss of SMe2 from Zr(SMe2)Z4 as a neutral molecule, in the gas"], "method": {"program": "The DFT code, in Gaussian basis sets, with all electrons and scalar relativity (X2C).", "structures": "Shapes, conformers and spins were searched with the learned potential OrbMol-v2. The lowest few of each spin were then relaxed in PBE0-D3(BJ), which also gave the harmonic vibrations. That used x2c-TZVPPall on C and H, and the energies' basis on other atoms.", "energies": "Single points on those structures, each with a search for lower electronic states, in x2c-TZVPPall (quadruple zeta from K on) with added diffuse functions, and with no counterpoise correction. Open shells are unrestricted, and so is a singlet where that lowers it. Each species has the spin that is lowest in ωB97M-V, which is the main method. ωB97M(2) is a double hybrid.", "CCSD(T)": "On restricted Hartree–Fock orbitals, in x2c-TZVPPall, plus MP2's change on going to x2c-QZVPPall with added diffuse functions. Hf to Hg instead have cc-pwCVTZ-PP and cc-pwCVQZ-PP, with core potentials. The valence is correlated, with any shells just under it, and the rest is frozen. It isn't extrapolated to a complete basis.", "thermal_terms": "An ideal gas at 1 bar, of rigid rotors with PBE0-D3(BJ)'s unscaled harmonic vibrations. The entropy of modes under about 100 cm⁻¹ is damped by Grimme's formula. Only one conformer counts, so entropies and free energies of floppy molecules are rough. All the methods share these terms, and the spin–orbit shift.", "charges_and_bond_orders": "Intrinsic charges and spin populations come from the DFT code's own form of intrinsic atomic orbitals, and bond orders are Wiberg–Mayer indices in similar orbitals.", "spin_orbit_coupling": "Its shift is that of self-consistent two-component PBE0, in a triple-zeta basis with spin–orbit core potentials on heavy atoms. A light degenerate radical has its first-order lowering instead, and a free F, Cl or Br atom has its hydride's shift plus that lowering (an atom's from the DFT code's built-in PBE atom)."}, "check_against_measurements": "This reaction counts as unchecked, as the check had too few cases like it. On 25 measured binding enthalpies of neutral ligands (mostly CO on transition metals, and amines and ethers on group 13), ωB97M-V is off by a mean of 13 kJ/mol (12%), and misses the marks that were set beforehand.", "check_of_the_search": "Of 139 random reactions that were searched again, with 2.5 times the effort and other random starts, 0 of 263 species and 2 of 32 saddles came out over 4 kJ/mol lower. The largest fall in a barrier was 41 kJ/mol (13%). The reaction enthalpies moved by a mean of 0.1 kJ/mol (0.04%). That leaves out 1 whose repeat hadn't ended.", "products_less_reactants": {"enthalpy_at_298_K_kJ_per_mol": {"ωB97M-V": 39.6, "PBE0-D3(BJ)": 39.1, "r²SCAN-D4": 41.2, "ωB97M(2)": 39.6, "CCSD(T)": 40.3}, "agreement": "The 5 values agree on its sign. They span 2 kJ/mol, or 5% of ωB97M-V's.", "its_parts_kJ_per_mol": {"ωB97M-V electronic energy": 44.1, "spin–orbit shift": 0.0, "PBE0-D3(BJ) zero-point energy": -3.9, "heating to 298 K": -0.7}, "PBE0-D3(BJ)_entropy_at_298_K_J_per_mol_K": 154, "ωB97M-V_Gibbs_energy_at_1_bar_kJ_per_mol": {"298 K": -6, "500 K": -39, "700 K": -70}, "D3(BJ)_dispersion's_part_of_PBE0's_value_kJ_per_mol": 24.8}, "the_broken_bond_in_PBE0-D3(BJ)": {"ligand": "SMe2", "distances_Å": {"Zr–S": 2.93}, "bond_order": 0.24, "relaxed_force_constant_N_per_m": 29, "ligand's_intrinsic_charge_e": 0.14, "ligand's_Bader_charge_e": 0.06, "electronic_energy_to_part_the_unrelaxed_fragments_kJ_per_mol": 69, "their_relaxation_afterwards_kJ_per_mol": {"the rest": -24, "the ligand": -1}}, "ceilings_on_the_rate": {"method": "A rough ceiling, as no path was searched: the equilibrium constant, times the rate at which the two products would rejoin if every collision of hard spheres 5 Å across did so, and at most kT/h. A barrier to rejoining, a change of spin or the need to line up makes the real rate lower, perhaps by powers of ten. It's the forward rate alone, in the high-pressure limit, so a small molecule at a reactor's pressure can be far slower, and a surface far faster. The rates aren't checked against measurements, and an error of 10 kJ/mol changes one 8-fold at 300 °C. The methods share their entropies, whose error can be tenfold too, and isn't in the spread.", "200 °C": "In every method it's at the cap that kT/h sets, 10^13.0 per s, so the energies don't limit it.", "300 °C": "In every method it's at the cap that kT/h sets, 10^13.1 per s, so the energies don't limit it.", "400 °C": "In every method it's at the cap that kT/h sets, 10^13.1 per s, so the energies don't limit it."}, "species": [{"species": "Zr(OMe)4(SMe2)", "name": "(dimethyl sulfide)tetramethoxozirconium", "formula": "C6H18O4SZr", "spin": "singlet", "starts_relaxed": {"by the learned potential": 56, "by DFT, until clearly higher": 3}, "in_PBE0-D3(BJ)": {"bonds_to_the_centre": [{"ligand": "OMe", "count": 2, "distances_Å": {"Zr–O": 1.942}, "bond_order": 0.91, "relaxed_force_constant_N_per_m": 315, "ligand's_intrinsic_charge_e": -0.43}, {"ligand": "OMe", "count": 1, "distances_Å": {"Zr–O": 1.927}, "bond_order": 0.96, "relaxed_force_constant_N_per_m": 364, "ligand's_intrinsic_charge_e": -0.38}, {"ligand": "OMe", "count": 1, "distances_Å": {"Zr–O": 1.975}, "bond_order": 0.84, "relaxed_force_constant_N_per_m": 256, "ligand's_intrinsic_charge_e": -0.46}, {"ligand": "SMe2", "count": 1, "distances_Å": {"Zr–S": 2.93}, "bond_order": 0.24, "relaxed_force_constant_N_per_m": 29, "ligand's_intrinsic_charge_e": 0.14}], "angles_degrees": {"O–Zr–O": [99, 103, 115, 118], "O–Zr–S": [77, 78, 177]}, "centre's_charge_e": {"intrinsic": 1.56, "Bader": 2.63}, "dipole_moment_D": 2.05, "highest_filled_level_eV": -6.79, "orbital_gap_eV": 6.53, "zero_point_energy_kJ_per_mol": 635.9, "entropy_at_298_K_J_per_mol_K": 653, "strongest_harmonic_infrared_bands_[cm⁻¹,km/mol]": [[513, 301], [1161, 332], [1212, 1320], [2985, 398], [3054, 213]], "atoms_Å": "Zr 0.000 0.000 0.000; C -0.648 0.818 3.133; O -0.237 0.371 1.892; H 0.155 1.362 3.640; H -1.508 1.496 3.048; H -0.941 -0.021 3.776; C 3.153 -0.983 -0.121; O 1.814 -0.643 -0.100; H 3.716 -0.322 -0.791; H 3.593 -0.906 0.880; H 3.290 -2.012 -0.471; C -0.666 -2.895 -1.107; O -0.941 -1.608 -0.657; H -1.156 -3.642 -0.471; H 0.410 -3.107 -1.106; H -1.035 -3.036 -2.130; C -0.279 2.667 -1.926; O -0.007 1.508 -1.224; H -0.454 2.451 -2.988; H 0.559 3.370 -1.863; H -1.170 3.174 -1.532; C -3.341 0.399 -1.566; S -2.810 0.824 0.094; C -3.531 -0.543 1.006; H -2.911 1.139 -2.240; H -4.427 0.432 -1.640; H -2.960 -0.589 -1.824; H -3.141 -1.482 0.615; H -4.618 -0.513 0.942; H -3.228 -0.430 2.046"}}, {"species": "Zr(OMe)4", "name": "tetramethoxozirconium", "formula": "C4H12O4Zr", "spin": "singlet", "starts_relaxed": {"by the learned potential": 32, "by DFT, until clearly higher": 1}, "in_PBE0-D3(BJ)": {"bonds_to_the_centre": [{"ligand": "OMe", "count": 4, "distances_Å": {"Zr–O": 1.925}, "bond_order": 0.95, "relaxed_force_constant_N_per_m": 377, "ligand's_intrinsic_charge_e": -0.4}], "angles_degrees": {"O–Zr–O": [109, 110]}, "centre's_charge_e": {"intrinsic": 1.61, "Bader": 2.65}, "dipole_moment_D": 0.03, "highest_filled_level_eV": -7.53, "orbital_gap_eV": 7.26, "zero_point_energy_kJ_per_mol": 433.3, "entropy_at_298_K_J_per_mol_K": 524, "strongest_harmonic_infrared_bands_[cm⁻¹,km/mol]": [[217, 103], [521, 440], [1214, 2109], [3001, 506], [3067, 322]], "atoms_Å": "Zr 0.000 0.000 0.000; C -1.742 -0.353 2.793; O -1.010 -0.211 1.626; H -2.672 -0.900 2.606; H -1.169 -0.903 3.548; H -2.002 0.626 3.211; C -1.536 -1.560 -2.483; O -0.898 -0.911 -1.440; H -0.898 -2.345 -2.902; H -2.468 -2.024 -2.142; H -1.782 -0.857 -3.287; C 3.031 -1.268 0.408; O 1.761 -0.743 0.234; H 3.212 -2.089 -0.294; H 3.156 -1.656 1.424; H 3.796 -0.502 0.240; C 0.242 3.221 -0.722; O 0.145 1.873 -0.421; H 1.284 3.504 -0.905; H -0.339 3.462 -1.619; H -0.137 3.833 0.103"}}, {"species": "Me2S", "name": "dimethyl sulfide", "formula": "C2H6S", "smiles": "CSC", "spin": "singlet"}], "run_times": ["search over shapes, conformers and spins, with the learned potential OrbMol-v2, 3 runs (9 to 30 atoms): 14 to 556 s each on 4 vCPUs (AMD EPYC).", "PBE0-D3(BJ) relaxations and vibrations, in the DFT code (30 atoms): 589 s on 16 vCPUs (AMD EPYC).", "single points in four functionals, with PBE0's charges and bond orders, in the DFT code (30 atoms): 189 s on 16 vCPUs (AMD EPYC).", "PBE0-D3(BJ) relaxations and vibrations, in the DFT code (21 atoms): 233 s on 8 vCPUs (AMD EPYC).", "single points in four functionals, with PBE0's charges and bond orders, in the DFT code (21 atoms): 159 s on 8 vCPUs (AMD EPYC).", "PBE0-D3(BJ) relaxations and vibrations, in the DFT code (9 atoms): 12 s on 4 vCPUs (AMD EPYC).", "single points in four functionals, with PBE0's charges and bond orders, in the DFT code (9 atoms): 29 s on 4 vCPUs (AMD EPYC).", "PBE0 single points without and with spin–orbit coupling, in the DFT code, 2 runs (21 to 30 atoms): 18 to 62 s each on 8 vCPUs (AMD EPYC).", "CCSD(T) in a triple-zeta basis, and MP2 in a quadruple-zeta one, in the DFT code (30 atoms): 55 s on one H200.", "CCSD(T) in a triple-zeta basis, and MP2 in a quadruple-zeta one, in the DFT code (21 atoms): 537 s on 32 vCPUs (AMD EPYC).", "PBE0 single points without and with spin–orbit coupling, in the DFT code (9 atoms): 4 s on 4 vCPUs (AMD EPYC).", "CCSD(T) in a triple-zeta basis, and MP2 in a quadruple-zeta one, in the DFT code (9 atoms): 10 s on 8 vCPUs (AMD EPYC).", "PBE0-D3(BJ) single points of the two unrelaxed fragments, in the DFT code (21 atoms): 17 s on 8 vCPUs (AMD EPYC)."]}